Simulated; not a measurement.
{"formula": "SrTaRuAs2", "space_group": "I-4m2", "property": "relaxed structure and formation energy", "method": {"name": "r²SCAN", "program": "dft", "known_error": "On compounds other than oxides and halides in our tests, it missed measured formation enthalpies by 0.06 eV per atom and volumes by 1.6% on average. Its competing phases and elements may have used any of our builds. Put on one zero, their energies agreed within 0.13 meV per atom in nine of ten, but about one magnetic run in fifty ended in another state."}, "notes": ["A learned potential took the relaxation's first steps, and DFT finished it. No distortion of lower symmetry was looked for, except any that an order of spins or orbitals brings, so the crystal may be unstable against one.", "The values with spin–orbit coupling rest on a further run, with no atom moved. All the others leave it out.", "The hull is built from a list of measured and predicted phases of these elements, in the same method. Most of those were relaxed by a learned potential and then loosely by DFT, which in a few left the potential's cell as it was.", "In our tests the cohesive energies of 22 transition metals missed by 0.4 eV per atom on average, and a compound carries its elements' errors in proportion.", "The states at the Fermi level are averaged over about 0.1 eV.", "Our list of phases has no other structure of this formula, so none was compared."], "values": {"formation_energy_eV_per_atom": -0.727, "energy_above_hull_meV_per_atom": 103, "cohesive_energy_eV_per_atom": 5.08, "band_gap_eV": 0.0, "states_at_fermi_level_per_eV_per_atom": 0.52, "unenhanced_sommerfeld_coefficient_mJ_per_K2_per_mol_of_atoms": 1.23, "density_g_per_cm3": 8.17, "volume_Å3_per_atom": 21.13, "magnetic_order": "none", "formation_energy_with_spin_orbit_eV_per_atom": -0.729, "band_gap_with_spin_orbit_eV": 0.0, "states_at_fermi_level_with_spin_orbit_per_eV_per_atom": 0.5, "dimensions_of_bonding": 3, "is_polar": false, "nearest_neighbours_Å": {"Ru–As": 2.57, "Ta–As": 2.57, "Sr–As": 3.29}, "neighbours": {"Sr": "8 As at 3.29 Å [SrAs₈ cube]", "Ta": "4 As at 2.57 Å and 4 Ru at 2.79 Å [TaAs₄ tetrahedron, angles 101 to 114°]", "Ru": "4 As at 2.57 Å and 4 Ta at 2.79 Å [RuAs₄ tetrahedron, angles 101 to 114°]", "As": "2 Ta at 2.57 Å, 2 Ru at 2.57 Å and 4 Sr at 3.29 Å"}, "shortest_distances_of_other_pairs_Å": {"Sr–Ta": 3.92, "Sr–Ru": 3.92, "Sr–Sr": 3.95, "Ta–Ta": 3.95, "Ru–Ru": 3.95}, "lowest_mixture_of_other_formulas": [{"formula": "TaRuAs", "space_group": "F-43m", "share_of_atoms": 0.6, "formation_energy_eV_per_atom": -0.523, "structure_is_by_analogy": true}, {"formula": "SrAs", "space_group": "P-62m", "share_of_atoms": 0.4, "formation_energy_eV_per_atom": -1.291, "structure_is_from": "the Materials Project"}], "energy_above_that_mixture_meV_per_atom": 103}, "structure": {"cell": {"a": 3.949, "c": 13.546}, "sites": [["Sr", "2a", 0, 0, 0], ["Ta", "2c", 0, 0.5, 0.25], ["Ru", "2d", 0, 0.5, 0.75], ["As", "4e", 0, 0, 0.3711]], "relaxed_in": "r²SCAN", "before_relaxation": {"source": "a calculated one from the Alexandria database", "space_group": "I-4m2", "cell": {"a": 3.987, "c": 13.462}, "sites": [["Sr", "2a", 0, 0, 0], ["Ta", "2c", 0, 0.5, 0.25], ["Ru", "2d", 0, 0.5, 0.75], ["As", "4e", 0, 0, 0.3724]]}}, "notes_on_the_results": {"notes": ["Through its 8 As, Sr shares faces with 4 Sr, edges with 4 Sr, 4 Ta and 4 Ru, and corners with 8 Ta and 8 Ru. Through its 4 As, Ta shares edges with 4 Sr and 4 Ru, and corners with 8 Sr and 4 Ta (Ta–As–Ta 101°). Through its 4 As, Ru shares edges with 4 Sr and 4 Ta, and corners with 8 Sr and 4 Ru (Ru–As–Ru 101°).", "The formation energy is relative to fcc Sr (ferromagnetic in r²SCAN, unlike the real metal; the moments lower that metal by about 8 meV per Sr atom), bcc Ta, hcp Ru and black As (not its usual form).", "No lower state came from starting with parallel or opposed spins."]}, "run_times": {"relaxation_and_ground_state": ["The learned potential PET-MAD, first guess at the structure, which DFT may not use (5 atoms): 12 s on 4 vCPUs (AMD EPYC).", "r²SCAN single point, 10 runs: from 10 s (5 atoms, 392 k-points, light settings) to 52 s (10 atoms, 200 k-points, spin-polarised, light settings) on 4 vCPUs (Intel Xeon), summing to 3.7 min.", "r²SCAN single point (10 atoms, 288 k-points, spin-polarised, light settings): 47 s on 16 vCPUs (Intel Xeon).", "r²SCAN relaxation (5 atoms, 400 k-points, 5 steps): 21 s on 4 vCPUs (Intel Xeon).", "r²SCAN single point with band energies (5 atoms, 400 k-points, bands at 184 k-points): 29 s on 4 vCPUs (Intel Xeon).", "r²SCAN single point with density of states (5 atoms, 243 k-points, 1,944-point k-mesh for the density of states): 21 s on 4 vCPUs (Intel Xeon).", "r²SCAN+SOC single point with density of states (5 atoms, 243 k-points, 1,944-point k-mesh for the density of states): 41 s on 16 vCPUs (Intel Xeon).", "Together these used 44 vCPU-minutes."]}}